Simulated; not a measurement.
{"formula": "Cs2Li14Pb3O14", "space_group": "Immm", "property": "band gap", "method": {"name": "HSE06, without phonons or spin–orbit coupling, but for the values that name the coupling", "program": "dft", "known_error": "In our tests on 150 semiconductors to which it gave 1 to 4 eV, HSE06 missed the measured gap by 0.3 eV on average, and was up to about 1 eV too narrow in ionic ones."}, "notes": ["The change that spin–orbit coupling makes to the gap is from HSE06 made self-consistent with it.", "Coordinates of k are in the reciprocal axes of the conventional cell."], "values": {"band_gap_eV": 3.39, "gap_type": "indirect", "valence_top_at": "zone-boundary point k = (0.5, 0.5, 0.5)", "conduction_bottom_at": "Γ", "least_direct_gap_eV": 3.59, "least_direct_gap_at": "Γ", "band_gap_with_spin_orbit_eV": 3.4, "least_direct_gap_with_spin_orbit_eV": 3.61}, "structure": {"cell": {"a": 7.323, "b": 7.994, "c": 12.95}, "sites": [["Cs", "4e", 0.2665, 0, 0], ["Li", "4g", 0, 0.3432, 0], ["Li", "8l", 0, 0.3543, 0.2683], ["Li", "16o", 0.2273, 0.3451, 0.1352], ["Pb", "2c", 0.5, 0.5, 0], ["Pb", "4i", 0, 0, 0.2298], ["O", "4f", 0.2056, 0.5, 0], ["O", "8l", 0, 0.1847, 0.3722], ["O", "8l", 0, 0.2208, 0.1318], ["O", "8m", 0.2908, 0, 0.2506]], "relaxed_in": "r²SCAN", "starting_structure": "a calculated one from the Materials Cloud three-dimensional crystals database, as copied in the data set Massive Atomic Diversity"}, "ground_state": {"method": "r²SCAN", "program": "dft", "energy_above_hull_meV_per_atom": 0, "band_gap_eV": 2.51, "band_gap_with_spin_orbit_eV": 2.53, "magnetic_order": "none"}, "run_times": {"this_property": ["HSE06 single point with band energies, 2 runs (33 atoms): 23 s (16 k-points, bands at 1 k-point) and 43 s (32 k-points, bands at 4 k-points) on 16 vCPUs (AMD EPYC).", "HSE06+SOC single point with band energies (33 atoms, 16 k-points, bands at 1 k-point): 2.6 min on 32 vCPUs (AMD EPYC).", "Together these used 1.7 vCPU-hours."]}}